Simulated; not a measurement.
{"formula": "Sr6CuRu2O12", "space_group": "C2/m", "property": "band gap and magnetic moments under pressure", "method": {"name": "r²SCAN, from cells of slightly less and more volume with the shape and atoms relaxed, at 0 K", "program": "dft", "known_error": "In our tests of r²SCAN on nine mostly stiff crystals without moments, the gap's dE/d ln V was on average 1.0 eV from the measured one and its dE/dP 7 meV per GPa, though a soft crystal's error per GPa can be many times that, and those tests say nothing of a magnet's slopes."}, "notes": ["The remaining notes are on the crystal's structure and ground state.", "r²SCAN can choose the wrong magnetic order, or give one to a crystal that really has none."], "caution": "The crystal's structure or ground state is in some doubt; see the notes after the results.", "structure": {"cell": {"a": 16.701, "b": 5.567, "c": 6.819, "beta": 114.04}, "sites": [["Sr", "4i", 0.113, 0, 0.709], ["Sr", "4i", 0.2083, 0, 0.2877], ["Sr", "4i", 0.4522, 0, 0.7166], ["Cu", "2a", 0, 0, 0], ["Ru", "4i", 0.3334, 0, 0.0013], ["O", "4e", 0.25, 0.25, 0], ["O", "4i", 0.0536, 0, 0.3208], ["O", "4i", 0.2791, 0, 0.6807], ["O", "4i", 0.3854, 0, 0.3205], ["O", "8j", 0.0873, 0.2601, -0.0005]], "relaxed_in": "r²SCAN", "starting_structure": "a guess, made by putting other elements into another crystal's structure, and relaxing or resizing it with learned potentials"}, "values": {"gap_slope_with_pressure_meV_per_GPa": -37.2, "gap_slope_with_log_volume_eV": 4.61, "least_direct_gap_slope_with_log_volume_eV": null, "log_moment_slope_with_log_volume": 0.22, "hydrostatic_bulk_modulus_GPa": 124}, "ground_state": {"method": "r²SCAN", "program": "dft", "energy_above_hull_meV_per_atom": 0, "band_gap_eV": 0.93, "magnetic_order": "antiferromagnetic"}, "notes_on_the_results": {"notes": ["With 2% less and more volume (steps of 0.02 in ln V), and the shape and atoms relaxed, in the same magnetic order, the pressure changes by +2.60 and −2.36 GPa, which is a bulk modulus of 124 GPa. Each 1% of volume changes a by 0.37%, b by 0.37% and c by 0.28%, and the angles too.", "The r²SCAN gap changes by −92 meV when squeezed and by +92 meV when stretched, so dE/d ln V is 4.61 eV and dE/dP is −37.2 meV per GPa.", "The least direct gap is given no slope, since the cell folds the bands of a smaller one.", "The integral of the spin density's size, which is 0.31 μB per atom, changes by −0.45% when squeezed and by +0.41% when stretched, so d ln m/d ln V is 0.22.", "The remaining notes are on the crystal's structure and ground state.", "Without a U, the gap in r²SCAN of a compound with moments on an open d shell can be several times too narrow.", "The ground state leaves out spin–orbit coupling, which is strong on Ru, and can change or remove the moments, and with them the order and any gap."]}, "run_times": {"this_property": ["r²SCAN relaxation in a fixed cell, 7 runs (42 atoms, 80 k-points, spin-polarised): from 49 s (1 step) to 1.7 min (5 steps) on 16 vCPUs (AMD EPYC), summing to 8.9 min.", "r²SCAN single point with band energies, 3 runs (42 atoms, 80 k-points, spin-polarised): from 48 s to 55 s (both of those: bands at 28 k-points) on 16 vCPUs (AMD EPYC), summing to 2.5 min.", "Together these used 3.0 vCPU-hours."]}}